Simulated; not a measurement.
{"formula": "KNa2P3O9", "space_group": "P-1", "property": "point defect", "of": {"defect": "O vacancy", "site": ["O", "2i", 0.2583, 0.5785, 0.8697]}, "method": {"name": "DD-RSH-CAM supercell at one k-point, with the atoms held where r²SCAN left them after a search in PBEsol, and corrected for its size", "program": "VASP 6.6.1, with our DFT code for the band gap and the permittivities, and pydefect 0.10.1 for the correction", "known_error": "Seven anion vacancies' levels were 0.2 eV from measured ones on average."}, "notes": ["Only the nearest neighbours are listed, so longer bonds may be left out.", "In our tests on nine oxides of Zn, Cd or main-group metals, DD-RSH-CAM's gap was always wider than the measured one, by 0.7 eV on average. So this gap may be too wide, and levels may lie nearer one edge or both than is given.", "The remaining notes are on the crystal's structure and ground state.", "The gap in r²SCAN is typically 20 to 30% too narrow, by our tests."], "caution": "Some of these results are doubtful; see the notes after them.", "values": {"host_band_gap_eV": 10.37, "stable_charges": [2, 0], "further_charges_may_be_stable": true, "transition_levels": [{"charges": "+2/0", "above_valence_band_eV": 4.16, "below_conduction_band_eV": 6.2}]}, "structure": {"cell": {"a": 6.728, "b": 6.878, "c": 9.449, "alpha": 86.91, "beta": 70.04, "gamma": 75.55}, "sites": [["K", "2i", 0.1588, 0.4648, 0.1628], ["Na", "2i", 0.2274, 0.9273, 0.8294], ["Na", "2i", 0.2851, 0.2166, 0.4869], ["P", "2i", 0.237, 0.7448, 0.4763], ["P", "2i", 0.2931, 0.9547, 0.1942], ["P", "2i", 0.3746, 0.3877, 0.7811], ["O", "2i", 0.0623, 0.6496, 0.5671], ["O", "2i", 0.1492, 0.8723, 0.3503], ["O", "2i", 0.1576, 0.0042, 0.0963], ["O", "2i", 0.248, 0.2659, 0.7386], ["O", "2i", 0.2583, 0.5785, 0.8697], ["O", "2i", 0.3326, 0.867, 0.548], ["O", "2i", 0.3943, 0.1067, 0.2294], ["O", "2i", 0.4317, 0.5682, 0.3662], ["O", "2i", 0.479, 0.7483, 0.1264]], "relaxed_in": "r²SCAN", "starting_structure": "a measured one from the Crystallography Open Database"}, "ground_state": {"method": "r²SCAN", "program": "our DFT code", "energy_above_hull_meV_per_atom": 1, "magnetic_order": "none"}, "notes_on_the_results": {"notes": ["From another starting structure this defect rearranged the whole cell, so a lower form exists, its energies are upper limits, and its levels may be wrong.", "Charges from +2 to 0 were calculated, in a supercell of 90 atoms whose images lie 10.8 Å apart. There, at one mean-value k-point, away from Γ, VASP relaxed eight defect structures with PBEsol, and then, with r²SCAN, the best at each charge that the defect held. A relaxation stops, often at its first step in the second functional, once it is predicted to gain under 4 meV more in the first or 8 meV in the second, and that gain is counted. One that runs out of steps may have up to 50 meV left. The size correction (after Kumagai and Oba) uses a static permittivity of 5.4 to 6.7 by axis. Of two sites it is on the one that is lowest at a charge of +2, by 1.10 eV in PBEsol. Its other charges were started only there, and on another site its levels may differ. Of the nine sites that O has, only three were calculated.", "VASP then ran DD-RSH-CAM on three of the defect's structures and on the perfect cell, with the atoms held. Those are the states that were stable in r²SCAN or might become so, and the hybrid hasn't tested any other charge. The valence-band top is the perfect cell's highest level, moved by r²SCAN's step from its k-point to the true top, and the gap of 10.4 eV is DD-RSH-CAM's by our DFT code. DD-RSH-CAM's share of exact exchange falls from 100% at short range to 44% at long range, which is the inverse of the crystal's electronic permittivity, and is half way between at 0.3 Å.", "As the Fermi level rises through the gap, the defect's charge goes from +2 to 0. (+2/0) lies 4.16 eV above the valence-band top and 6.20 eV below the conduction-band bottom. It takes more than one electron at once, but there the charge +1 lies 0.01 eV higher, so near that a negative U isn't shown. No negative state was found to be stable in the gap.", "Counting from the valence-band top, the study from r²SCAN's energies, in HSE06's gap of 7.2 eV, has (+2/+1) at 1.63 eV; (+1/0) at 1.98 eV. That puts (+2/+1) 5.52 eV and (+1/0) 5.18 eV below HSE06's conduction-band bottom.", "At a charge of +2, one O atom nearby moves 1.3 Å, to lie between two empty sites, and then has 1 P at 1.44 Å, while 3 other O atoms move 0.7 to 0.9 Å. At a charge of 0, its nearest P (at first 1.48 Å away) moves about 0.2 Å inwards.", "At a charge of +1, DD-RSH-CAM leaves a force of 2.9 eV/Å, net of any in the perfect cell, on an atom of a localised state that misses being stable by 0.01 eV, so that state might gain up to some tenths of an eV by relaxing.", "It didn't settle on every site, so a lower one may have been missed. No run was made at a negative charge, since the search stops where PBEsol shows no level of the defect's own for more electrons, so such a state isn't ruled out."]}, "run_times": {"this_property": ["Our DFT code, r²SCAN DFPT permittivity and Born charges with their ground state (30 atoms, 24 k-points, further k-points of its own for the field's response): 16 s on 16 vCPUs (AMD EPYC).", "Our DFT code, RPA@r²SCAN dielectric matrix at one q-point with its ground state (30 atoms, 2 k-points, 1,659 empty bands, 150 eV screening cutoff): 50 s on 16 vCPUs (AMD EPYC).", "Our DFT code, DD-RSH-CAM single point (30 atoms, 18 k-points): 79 s on 16 vCPUs (AMD EPYC).", "Our DFT code, DD-RSH-CAM's screened stand-in single point with band energies (30 atoms, 18 k-points, bands at 3 k-points): 3.0 min on 16 vCPUs (AMD EPYC).", "Our DFT code, r²SCAN single point (30 atoms, 24 k-points): 23 s on 4 vCPUs (AMD EPYC).", "Our DFT code, HSE06 single point with band energies (30 atoms, 18 k-points, bands at 3 k-points): 2.1 min on 16 vCPUs (AMD EPYC).", "Our DFT code, r²SCAN single point with band energies (30 atoms, 60 k-points, bands at 4 k-points): 13 s on 16 vCPUs (AMD EPYC).", "Our DFT code, r²SCAN DFPT Γ-point phonons, permittivity and Born charges with their ground state (30 atoms, 24 k-points, further k-points of its own for the field's response): 87 s on 16 vCPUs (AMD EPYC).", "pydefect, finite-size charge corrections, 10 runs: 2 to 3 s each on 4 vCPUs (AMD EPYC), summing to 24 s.", "Its runs, timed or not, include those on the perfect crystal, and the semilocal search for the defect's structures."]}}